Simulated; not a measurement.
{"formula": "K2ZnGeTe4", "space_group": "I-42m", "property": "relaxed structure and formation energy", "method": {"name": "r²SCAN+rVV10", "program": "dft"}, "notes": ["A learned potential took the relaxation's first steps, and DFT finished it. No distortion of lower symmetry was looked for, except any that an order of spins or orbitals brings, so the crystal may be unstable against one.", "The values with spin–orbit coupling rest on a further run, with no atom moved. All the others leave it out.", "The hull is built from a list of measured and predicted phases of these elements, in the same method. Most of those were relaxed by a learned potential and then loosely by DFT, which in a few left the potential's cell as it was.", "The formation energy is relative to bcc K, hcp Zn, diamond Ge and trigonal Te.", "Our list of phases has no other structure of this formula, so none was compared.", "Without spin–orbit coupling, a narrow gap in r²SCAN+rVV10 of a compound of Sb, Te, Hg or Tl can be too wide as well as too narrow.", "With spin–orbit coupling a gap in r²SCAN+rVV10 is usually too narrow, so it needn't be nearer the real one than the gap without."], "caution": "Some of these results are doubtful; see the notes after them.", "values": {"formation_energy_eV_per_atom": -0.716, "energy_above_hull_meV_per_atom": 0, "cohesive_energy_eV_per_atom": 2.92, "band_gap_eV": 0.58, "gap_is_direct": false, "least_direct_gap_eV": 0.82, "density_g_per_cm3": 4.81, "volume_Å3_per_atom": 31.35, "magnetic_order": "none", "formation_energy_with_spin_orbit_eV_per_atom": -0.712, "band_gap_with_spin_orbit_eV": 0.46, "least_direct_gap_with_spin_orbit_eV": 0.83, "dimensions_of_bonding": 3, "is_polar": false, "nearest_neighbours_Å": {"Ge–Te": 2.61, "Zn–Te": 2.69, "K–K": 3.47}, "neighbours": {"K": "2 K at 3.47 Å and 8 Te (4 at 3.58 and 4 at 3.64 Å)", "Zn": "4 Te at 2.69 Å [ZnTe₄ tetrahedron, angles 96 to 116°]", "Ge": "4 Te at 2.61 Å [GeTe₄ tetrahedron, angles 100 to 114°]", "Te": "1 Ge at 2.61 Å, 1 Zn at 2.69 Å (Ge–Te–Zn 82°) and 4 K (2 at 3.58 and 2 at 3.64 Å)"}, "shortest_distances_of_other_pairs_Å": {"Zn–Ge": 3.47}, "lowest_mixture_of_other_formulas": [{"formula": "K2GeTe3", "space_group": "Cmce", "share_of_atoms": 0.75, "formation_energy_eV_per_atom": -0.757, "structure_is_by_analogy": true}, {"formula": "ZnTe", "space_group": "F-43m", "share_of_atoms": 0.25, "formation_energy_eV_per_atom": -0.534, "structure_is_from": "the Materials Project"}], "energy_above_that_mixture_meV_per_atom": -15}, "structure": {"cell": {"a": 8.5, "c": 6.942}, "sites": [["K", "4c", 0, 0.5, 0], ["Zn", "2a", 0, 0, 0], ["Ge", "2b", 0, 0, 0.5], ["Te", "8i", 0.1665, 0.1665, 0.2586]], "relaxed_in": "r²SCAN+rVV10", "before_relaxation": {"source": "a calculated one, made by putting other elements into a structure from the Materials Project or the Crystallography Open Database and relaxing it with the learned potential PET-OMat", "space_group": "I-42m", "cell": {"a": 8.736, "c": 7.106}, "sites": [["K", "4c", 0, 0.5, 0], ["Zn", "2a", 0, 0, 0], ["Ge", "2b", 0, 0, 0.5], ["Te", "8i", 0.1631, 0.1631, 0.2587]]}}, "notes_on_the_results": {"notes": ["With a gap as narrow as this crystal's, r²SCAN+rVV10 can put the wrong valley lowest, as it does in Ge.", "Through its 4 Te, Zn shares edges with 2 Ge. Through its 4 Te, Ge shares edges with 2 Zn. That count leaves out K.", "The relaxed crystal is itself among the listed phases, one from Alexandria.", "No moments survive from a start with parallel spins.", "The band gap is indirect, from a point near k = (0.25, 0.25, 0) to the zone-boundary point k = (1, 0, 0). The least direct gap lies at the zone-boundary point k = (1, 0, 0). Here k is in the reciprocal axes of the conventional cell."], "on_the_method": {"known_error": "On compounds with a large volume per atom in our tests, it missed measured formation enthalpies by 0.06 eV per atom and volumes by 1.7% on average. Its competing phases and elements may have used any of our builds. Put on one zero, their energies agreed within 0.13 meV per atom in nine of ten, but about one magnetic run in fifty ended in another state."}}, "run_times": {"relaxation_and_ground_state": ["The learned potential PET-MAD, first guess at the structure, which DFT may not use (8 atoms): 16 s on 4 vCPUs (AMD EPYC).", "r²SCAN+rVV10 single point, 4 runs (8 atoms): from 7 s (45 k-points) to 12 s (144 k-points) on 4 vCPUs, summing to 38 s.", "r²SCAN+rVV10 relaxation (8 atoms, 96 k-points, 5 steps): 9 s on 16 vCPUs (Intel Xeon).", "r²SCAN+rVV10 single point with band energies, 2 runs (8 atoms, 5×5×5 k-mesh): 13 s (bands at 11 k-points) and 17 s (bands at 60 k-points) on 4 vCPUs.", "r²SCAN+rVV10+SOC single point with band energies (8 atoms, 45 k-points, bands at 9 k-points): 32 s on 4 vCPUs (Intel Xeon Platinum 8488C).", "r²SCAN+rVV10+SOC single point with band energies (8 atoms, 45 k-points, with a search for the band edges over many further k-points): 16 s on 16 vCPUs (Intel Xeon).", "Together these used 14 vCPU-minutes."]}}